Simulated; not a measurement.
{"formula": "Cu3Au", "space_group": "Pm-3m", "property": "relaxed structure and ground state", "method": {"name": "PBEsol", "program": "dft", "in_general": "The crystal is relaxed with density functional theory in a plane-wave PAW code, using PBEsol, a GGA functional, with spin. DFT starts from a learned potential's guess (PET-MAD or PET-OMat) where that lies near the starting structure, and from the starting structure too where the guess goes far. A few collinear magnetic orders are tried wherever a moment survives, and the relaxation keeps the starting symmetry unless such an order lowers it. All this is at 0 K, for perfectly ordered crystals, without zero-point energy, spin–orbit coupling, a Hubbard U or long-range dispersion forces.", "caveats": ["It also exists as a random alloy. This is the ordered form, which has the same cubic axes."]}, "values": {"volume_Å3_per_atom": 12.8, "density_g_per_cm3": 12.57, "formation_energy_eV_per_atom": -0.043, "band_gap_eV": 0.0, "magnetic_order": "none"}, "structure": {"cell": {"a": 3.713}, "sites": [["Cu", "3c", 0, 0.5, 0.5], ["Au", "1a", 0, 0, 0]], "relaxed_in": "PBEsol", "starting_structure": "a measured one from the Crystallography Open Database", "before_relaxation": {"space_group": "Pm-3m", "cell": {"a": 3.74}, "sites": [["Cu", "3c", 0, 0.5, 0.5], ["Au", "1a", 0, 0, 0]]}}, "measured": ["Measured at an unlisted temperature: a = 3.740 Å (Crystal Structures, page 89, 1973; COD 9013496). The relaxed volume is 2.1% smaller."], "notes_on_the_results": {"notes": ["Relaxed Cu₃Au: space group Pm-3m, 4 atoms in the primitive cell, 12.80 Å³ per atom, 12.57 g/cm³", "Neighbours: Cu has 8 Cu at 2.63 Å and 4 Au at 2.63 Å [cuboctahedron]. Au has 12 Cu at 2.63 Å [cuboctahedron]. The shortest Au–Au distance is 3.71 Å.", "Formation energy: −0.043 eV per atom, from fcc Cu (space group Fm-3m) and fcc Au (space group Fm-3m).", "Magnetism: no moments. No lower state came from starting with parallel spins.", "Band gap (PBEsol): none, so it is a metal. The density of states at the Fermi level, averaged over about 0.1 eV, is 0.27 per eV per atom."]}, "run_times": {"this_calculation": ["PBEsol single point, 4 runs (4 atoms): from 4 s (686 k-points, spin-polarised, light settings) to 5 s (256 k-points, spin-polarised) on 4 vCPUs (AMD EPYC), summing to 17 s.", "PBEsol relaxation, 2 runs (4 atoms): 7 s (686 k-points, 5 steps) and 9 s (4,394 k-points, 4 steps) on 4 vCPUs (AMD EPYC).", "PBEsol single point with band energies (4 atoms, 864 k-points, bands at 146 k-points): 7 s on 4 vCPUs (AMD EPYC).", "Together these used 2.7 vCPU-minutes."]}}